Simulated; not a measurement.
{"formula": "CaGeO3", "space_group": "Pnma", "property": "point defect", "of": {"defect": "O vacancy", "site": ["O", "8d", 0.2145, 0.5351, 0.7136]}, "method": {"name": "r²SCAN supercell at one k-point, searched from several starting structures in PBEsol, corrected for its size, and set against HSE06's band edges", "program": "VASP 6.6.1, with our DFT code for the band edges and the permittivity, and pydefect 0.10.1 for the correction", "known_error": "Seven anion vacancies' levels were 0.6 eV from measured ones on average; formation energies were 0.5 eV off for Schottky and Frenkel pairs, nearly all in halides, and a like calculation of neutral oxygen vacancies was 0.8 eV off."}, "notes": ["Charges from +2 to −2 were calculated, in a supercell of 80 atoms whose images lie 10.5 Å apart. There, at one mean-value k-point, away from Γ, VASP relaxed eleven defect structures with PBEsol, and then, with r²SCAN, the best at each charge that the defect held. A relaxation stops, often at its first step in the second functional, once it is predicted to gain under 4 meV more in the first or 8 meV in the second, and that gain is counted. One that runs out of steps may have up to 50 meV left. The size correction (after Kumagai and Oba) uses a static permittivity of 17.1 to 19.0 by axis. Of two sites it is on the one that is lowest at a charge of +2, by 0.01 eV in PBEsol. Its other charges were started only there, and on another site its levels may differ.", "The remaining notes are on the crystal's structure and ground state.", "A real form can lie above another if it is made at high pressure or temperature. DFT can also misrank two forms, as r²SCAN puts rutile above anatase, and hcp Co above bcc.", "The gap in r²SCAN is typically 20 to 30% too narrow, by our tests."], "caution": "Some of these results are doubtful; see the notes after them.", "values": {"host_band_gap_eV": 3.88, "stable_charges": [2, 1, 0], "transition_levels": [{"charges": "+2/+1", "above_valence_band_eV": 3.06, "below_conduction_band_eV": 0.83}, {"charges": "+1/0", "above_valence_band_eV": 3.07, "below_conduction_band_eV": 0.81}], "formation_energy_with_fermi_level_at_valence_band_top_eV": {"+2": -3.87, "+1": -0.81, "0": 2.26, "-1": 6.38, "-2": 10.64}, "formation_energy_with_fermi_level_in_mid_gap_eV": 0.01, "growth_for_these_energies": {"favours_the_defect": "most", "chemical_potentials_from_elements_at_0_K_eV": {"O": -2.82}, "in_equilibrium_with": ["the phases into which the crystal would decompose, in its place", "elemental Ge", "solid CaGe₂O₅ from the Materials Project", "solid Ca₂GeO₄ from the Materials Project"]}, "opposite_growth": {"chemical_potentials_from_elements_at_0_K_eV": {"O": -1.1}, "in_equilibrium_with": ["the phases into which the crystal would decompose, in its place", "O₂ gas at 1000 K and 1 bar"], "adds_to_formation_energy_eV": 1.72}, "unpaired_electrons": {"+2": 0, "+1": 1, "0": 0}, "capture_of_a_carrier": {"charge_before": 1, "captures": "hole", "zero_phonon_line_eV": 3.06, "relaxation_energy_eV": 1.13, "mean_phonon_energy_meV": 58, "huang_rhys_factor": 19.5, "classical_barrier_to_nonradiative_capture_eV": 0.83, "emission_peak_if_radiative_eV": 1.93, "emission_width_at_300_K_eV": 0.67}}, "structure": {"cell": {"a": 5.285, "b": 7.449, "c": 5.261}, "sites": [["Ca", "4c", 0.035, 0.25, 0.493], ["Ge", "4a", 0, 0, 0], ["O", "4c", 0.4882, 0.25, 0.5676], ["O", "8d", 0.2145, 0.5351, 0.7136]], "relaxed_in": "r²SCAN", "starting_structure": "a calculated one from the Materials Project"}, "ground_state": {"method": "r²SCAN", "program": "our DFT code", "energy_above_hull_meV_per_atom": 65, "magnetic_order": "none"}, "notes_on_the_results": {"notes": ["Aligned by the mean electrostatic potential, HSE06's valence-band top lies 0.83 eV below r²SCAN's, and its conduction-band bottom 0.21 eV above r²SCAN's, whose gap is 2.85 eV with the supercell's settings. Unless it is said below, a deep level stays put while those edges move, so its depth changes by that edge's shift.", "No negative state was found to be stable in the gap (though the crossing (0/−1) lies only 0.23 eV inside the conduction band).", "At a charge of +2, its 2 nearest Ge (at first 1.90 Å away) move about 0.2 Å outwards. At a charge of +1, with one unpaired electron and 45% of the atoms' spin on two Ge and two O, its 2 nearest Ge (at first 1.90 Å away) move about 0.1 Å outwards. At a charge of 0, its 2 nearest Ge (at first 1.90 Å away) move about 0.05 Å inwards.", "These energies put the crystal 56 meV per atom above its competing phases of other formulas, so it is taken as level with them, which narrows the chemical potentials' range or fixes them.", "At a charge of +1 the defect can capture a hole from the valence-band top, which frees 3.06 eV. The atoms then move, by 2.2 amu^½ Å in mass-weighted distance, and give 1.13 eV to phonons, so the emission peaks at 1.93 eV. Of that relaxation, 0.38 eV is the correction for the cell's size, mostly for the ions' polarisation beyond it. The motion and its forces are only those within the cell. By the forces that set off that motion, the phonons' mean energy is 58 meV, and so the Huang–Rhys factor is 19. That makes the band 0.60 eV wide at half its height in the cold, and 0.67 eV at 300 K. The two states' parabolas cross 0.83 eV up, which is the classical barrier to capture without light. Any error in HSE06's gap passes into these energies. Stiff modes rule the phonons' mean energy, so the Huang–Rhys factor is a lower bound. The hole is taken from its band's edge, though by this method it first traps itself in this crystal, by 0.39 eV, which would lower the zero-phonon line by as much. In our tests in GaN, this method's emission peaks were 0.15 to 0.9 eV too low.", "O₂ is taken as no richer than at 1000 K and 1 bar, and all else is at 0 K. With the Fermi level less than 1.94 eV above the valence-band top its energy is below zero, so it would form until it had pushed the Fermi level back. No growth is in equilibrium with so unstable a crystal. Its own atoms' chemical potentials are on average 0.06 eV higher than those that are used, and one element's may be many times that, which would shift the formation energies, but not the levels.", "The charge +1 is stable by only 0.01 eV, which is within this method's error, so it may not be stable at all. HSE06 often makes so wide a gap too narrow, by a few tenths of an eV or, in the widest, by over 2 eV, so levels may lie further from one edge or both than is given, and one just inside the true gap may be missed. The edges' error also passes into the formation energies of charged states, and of those with a shallow or localised carrier.", "The remaining notes are on the crystal's structure and ground state.", "The crystal lies 65 meV per atom above another structure of this formula, one from the Materials Project in space group I4_1/a."]}, "run_times": {"this_property": ["Our DFT code, r²SCAN single point (20 atoms, 54 k-points): 9 s on 4 vCPUs (AMD EPYC).", "Our DFT code, HSE06 single point (20 atoms, 54 k-points): 46 s on 16 vCPUs (AMD EPYC).", "Our DFT code, r²SCAN single point with band energies (20 atoms, 96 k-points, bands at 4 k-points): 15 s on 4 vCPUs (AMD EPYC).", "Our DFT code, r²SCAN DFPT Γ-point phonons, permittivity and Born charges with their ground state (20 atoms, 72 k-points, further k-points of its own for the field's response): 61 s on 16 vCPUs (AMD EPYC).", "pydefect, finite-size charge corrections, 15 runs: 2 to 3 s each on 4 vCPUs, summing to 37 s.", "Its runs, timed or not, include those on the perfect crystal, and any on an element, but not those behind its hull of competing phases."]}}